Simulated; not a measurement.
{"title": "Co-reactant's ligand exchange, on α-cristobalite SiO₂(101) with 4.9 single silanols per nm²: first HfCl₄ binds at O–H and loses Cl as HCl; and in this step H₂O replaces the grafted group's Cl with OH, releasing HCl", "sort": "co-reactant's ligand exchange", "process": "Steps of this sort occur in a co-reactant's half-cycle of atomic layer deposition. These molecules and this surface are one of many combinations that were calculated for comparison, and need not be a working process.", "equation": "O–HfCl₃* + H₂O → O–HfCl₂(OH)* + HCl", "notation": "A star marks what is bound to the surface. The atoms before a grafted atom count the surface's hydrogens that its ligands have taken, and it may be bonded to more.", "surface": "α-cristobalite SiO₂(101) with 4.9 single silanols per nm², carrying the product of O–H* + HfCl₄ → O–HfCl₃* + HCl. Its Hf atom is bonded to one O and one OH of the face's own", "molecules": ["HfCl₄, hafnium tetrachloride", "H₂O, water", "HCl, hydrogen chloride"], "series": [{"series": "on several surfaces: first HfCl₄ binds at X–H and loses Cl as HCl; and in this step H₂O replaces the grafted group's Cl with OH, releasing HCl", "what_changes": "the surface", "here": "α-cristobalite SiO₂(101) with 4.9 single silanols per nm²"}, {"series": "on α-cristobalite SiO₂(101) with 4.9 single silanols per nm²: first MCl₄ binds at O–H and loses Cl as HCl; and in this step H₂O replaces the grafted group's Cl with OH, releasing HCl", "what_changes": "the central atom M", "here": "Hf"}, {"series": "on α-cristobalite SiO₂(101) with 4.9 single silanols per nm²: first HfL₄ binds at O–H and loses L as HL; and in this step H₂O replaces the grafted group's L with OH, releasing HL", "what_changes": "the ligand L", "here": "Cl"}, {"series": "on α-cristobalite SiO₂(101) with 4.9 single silanols per nm²: first a precursor of Hf binds at O–H and loses Cl as HCl; and in this step H₂O replaces the grafted group's Cl with OH, releasing HCl", "what_changes": "the rest of the precursor", "here": "HfCl₄"}, {"series": "on α-cristobalite SiO₂(101) with 4.9 single silanols per nm²: first HfCl₄ binds at O–H and loses Cl as HCl; and in this step HY replaces the grafted group's Cl with Y, releasing HCl", "what_changes": "the molecule HY", "here": "H₂O"}, {"series": "on α-cristobalite SiO₂(101) with 4.9 single silanols per nm²: first HfCl₄ binds at O–H and loses Cl as HCl; and in this step H₂O replaces the grafted group's Cl with OH, releasing HCl, with or without a helper, whose own adsorption counts in energies from the gas", "what_changes": "the helping molecule", "here": "none"}, {"series": "on α-cristobalite SiO₂(101) with 4.9 single silanols per nm²: H₂O replaces one Cl of grafted HfCl₄ after another", "what_changes": "the number of ligands already replaced", "here": 0}], "method": {"slab": "The slab was cut from the bulk crystal, with two sheets of tetrahedra. Its lowest layers are held at the bulk's places, and their cut bonds are capped with H. Its top was annealed with the learned potential PET-MAD-S 1.6, and r²SCAN+rVV10 then chose among several forms. The cell has r²SCAN+rVV10's own lattice constants. For this record DFT relaxed all but the 40 held atoms of the slab's 115 (HfSi₃₂H₁₅O₆₄Cl₃), in a periodic cell of 12.86 by 12.86 Å at 99° (1.63 nm²) that is 27.5 Å high.", "dft": "Plane-wave PAW DFT in our DFT code, with a cutoff of 540 eV (around which the plane waves fade out), the Γ point alone, Gaussian smearing of 0.01 eV and a dipole correction. Each gas is one molecule in a box, at the same cutoff. Structures were converged on r²SCAN+rVV10's own forces, to 0.03 eV/Å unless a doubt says otherwise, by our optimiser, in which a learned potential only chooses the next point. Each energy is then a single point with a search for lower electronic states, magnetic ones included. The values in HSE06-D3(BJ), rev-vdW-DF2, RPBE and ωB97M-V are such single points on r²SCAN+rVV10's structures, and not those methods' own minima or saddles. RPBE has no dispersion term, so can put a state that dispersion binds, as it does a large adsorbed molecule, far too high.", "search": "Paths were searched with the potential PET-MAD (PET-MAD-S 1.6, learned from r²SCAN without spin), with D3(BJ) added. From 8 choices of reacting atoms it relaxed 206 poses with the bonds half made, tried to climb from 33 of them to saddles, and drove the bonds from 20 other starts, and found 17 paths, repeats included. The choices were of these sorts: at the grafted Hf, with the molecule's hydrogen going straight to the Cl; at the grafted Hf, with the molecule's proton passed on by an OH bonded to one Si; at the grafted Hf, with the molecule's proton passed on by an OH bonded to one Hf and one Si. A second learned potential made 167 further searches for saddles and relaxed 200 poses of the adsorbed gas. The path that is given began as the second potential's proposal. 7 of the lowest paths were then tried in DFT. The record gives one that runs downhill from the gas if there is one, and otherwise the lowest, preferring those without side reactions. Each saddle has a negative curvature in DFT, and was followed down on both sides. A lower path, or another reaction altogether, may exist. Any barrier between the gas and the path's start wasn't searched for in DFT.", "zero_point_terms": "They are harmonic, from the vibrations of 10 atoms at and around the reacting bonds, with all the others held. Each is for r²SCAN+rVV10's own states, and needn't suit a method whose value is between others.", "warnings": "The optimiser's points go through the program's interface for dynamics, which can warn of a trajectory's energy whenever the search jumps to an unrelated structure. A real change of electronic state at a given structure shows against its single point, and is then listed as a doubt."}, "known_errors": ["This sort of step missed our check against measurements. Against 4 measured apparent activation energies, of silanes with silica's OH and of water with Al–CH₃, with zero-point terms added, r²SCAN+rVV10 was off by 0.27 eV on average (31% of their mean size), and too low in 2. On the same structures the error was 0.26 eV (30%) in HSE06-D3(BJ), 0.28 eV (33%) in rev-vdW-DF2, 0.48 eV (56%) in RPBE. Of 5 differences over 0.3 eV between those cases, r²SCAN+rVV10 had the right sign in 3, and was off by 0.45 eV (55%) on average. One reference was measured in supercritical CO₂, and one is our slope through two measured rates. No barrier of a metal precursor, or on a nitride, was checked. As a rough test of energies, one molecule's ligand exchanges in r²SCAN+rVV10 released this share of a whole cycle's measured heat, which includes the film's condensation: 72% for Al₂O₃.", "In 97 random steps of this kind, searched with one potential, a second search with twice the tries found a path more than 0.1 eV lower, or one with no barrier, in 16, where barriers averaged 0.9 eV. Three slower ones hadn't ended, and neither search can find a mechanism that wasn't among its routes.", "On our structures, mostly of non-metals, VASP's single points repeated 133 of r²SCAN+rVV10's barriers to 0.008 eV on average (1% of their mean size), and 159 reaction energies to 0.012 eV (1%). A finer k-mesh moved such values by under 0.01 eV on average (under 1%), and by 0.17 eV at most.", "Energies are electronic ones, extrapolated to no smearing, with no zero-point, thermal or entropy terms and no spin–orbit coupling. They hold for this slab and coverage, and the slab's size wasn't varied for this case."], "reacting_bonds": {"site_and_mechanism": "at the grafted Hf, with the molecule's hydrogen going straight to the Cl", "bonds_to_form": ["H117–Cl114", "Hf112–O116"], "bonds_to_break": ["O116–H117"], "bonds_free_to_break_or_stay": ["Hf112–Cl114"]}, "outcome": "One saddle was found on the path. The path's largest rise is from the path's start to the products apart.", "values": [{"quantity": "barrier", "definition": "The energy of the saddle less that of the path's start.", "eV": {"r²SCAN+rVV10": 1.03, "HSE06-D3(BJ)": 1.05, "rev-vdW-DF2": 0.95, "RPBE": 0.87, "ωB97M-V": 1.04}, "agreement": "The slab's 4 methods with dispersion span 0.10 eV, or 10% of r²SCAN+rVV10's value.", "zero_point_term_to_add_eV": {"r²SCAN+rVV10": -0.14}}, {"quantity": "saddle's energy from the gas", "definition": "The energy of the saddle less that of the reactants apart. It's negative where the saddle lies below the gas's level.", "eV": {"r²SCAN+rVV10": -0.01, "HSE06-D3(BJ)": 0.1, "rev-vdW-DF2": 0.02, "RPBE": 0.36, "ωB97M-V": 0.02}, "agreement": "The slab's 4 methods with dispersion lie on both sides of zero, and span 0.11 eV.", "zero_point_term_to_add_eV": {"r²SCAN+rVV10": -0.03}}, {"quantity": "reverse barrier", "definition": "The energy of the saddle less that of the path's end.", "eV": {"r²SCAN+rVV10": 0.0, "HSE06-D3(BJ)": 0.0, "rev-vdW-DF2": 0.0, "RPBE": -0.01, "ωB97M-V": 0.02}, "agreement": "The slab's 4 methods with dispersion span 0.02 eV.", "zero_point_term_to_add_eV": {"r²SCAN+rVV10": -0.01}}, {"quantity": "largest rise", "definition": "Each method's own largest rise from one state to a later one, between the reactants and the products, among the states that it calculated. In r²SCAN+rVV10 it's from the path's start to the products apart.", "eV": {"r²SCAN+rVV10": 1.33, "HSE06-D3(BJ)": 1.28, "rev-vdW-DF2": 1.16, "RPBE": 0.88, "ωB97M-V": 1.3}, "agreement": "The slab's 4 methods with dispersion span 0.17 eV, or 13% of r²SCAN+rVV10's value.", "zero_point_term_to_add_eV": {"r²SCAN+rVV10": -0.18}}, {"quantity": "adsorption energy", "definition": "The energy of the path's start less that of the reactants apart. It's negative where the gas binds, before it reacts. Only places near the reacting sites were searched.", "eV": {"r²SCAN+rVV10": -1.04, "HSE06-D3(BJ)": -0.95, "rev-vdW-DF2": -0.92, "RPBE": -0.51, "ωB97M-V": -1.01}, "agreement": "The slab's 4 methods with dispersion agree on the sign, and span 0.12 eV, or 12% of r²SCAN+rVV10's value. RPBE, without dispersion, has the same sign as r²SCAN+rVV10.", "zero_point_term_to_add_eV": {"r²SCAN+rVV10": 0.11}}, {"quantity": "reaction energy", "definition": "The energy of the products apart less that of the reactants apart. It's negative where the step releases energy. The surface after was relaxed from this path's end, and may not be in its lowest form.", "eV": {"r²SCAN+rVV10": 0.28, "HSE06-D3(BJ)": 0.32, "rev-vdW-DF2": 0.23, "RPBE": 0.18, "ωB97M-V": 0.28}, "agreement": "The slab's 4 methods with dispersion agree on the sign, and span 0.09 eV, or 32% of r²SCAN+rVV10's value. RPBE, without dispersion, has the same sign as r²SCAN+rVV10.", "zero_point_term_to_add_eV": {"r²SCAN+rVV10": -0.08}}, {"quantity": "reaction energy to the lowest product found", "definition": "The same equation's energy, to the lowest product of a separate search over sites and conformers, which a learned potential proposed and DFT relaxed. No path to that product was calculated. This case's series take this value. Its route or site, before it relaxed: at the grafted Hf, with the molecule's proton passed on by an OH bonded to one Hf and one Si. In it O104 is bonded to H117, Si81 and Hf112; Hf112 is bonded to O98, O116, O104, Cl114 and Cl113; O116 is bonded to H118 and Hf112; H117 is bonded to O104.", "eV": {"r²SCAN+rVV10": 0.22, "HSE06-D3(BJ)": 0.26, "rev-vdW-DF2": 0.19, "RPBE": 0.14, "ωB97M-V": 0.24}, "agreement": "The slab's 4 methods with dispersion agree on the sign, and span 0.07 eV, or 32% of r²SCAN+rVV10's value. RPBE, without dispersion, has the same sign as r²SCAN+rVV10."}, {"quantity": "reaction energy before anything leaves", "definition": "The energy of the path's end less that of the reactants apart.", "eV": {"r²SCAN+rVV10": -0.01, "HSE06-D3(BJ)": 0.1, "rev-vdW-DF2": 0.03, "RPBE": 0.37, "ωB97M-V": 0.0}, "agreement": "The slab's 4 methods with dispersion lie on both sides of zero, and span 0.11 eV.", "zero_point_term_to_add_eV": {"r²SCAN+rVV10": -0.02}}, {"quantity": "desorption energy of what leaves", "definition": "The energy of the products apart less that of the path's end. It includes the surface's relaxation afterwards, and no barrier to it was searched for.", "eV": {"r²SCAN+rVV10": 0.3, "HSE06-D3(BJ)": 0.22, "rev-vdW-DF2": 0.2, "RPBE": -0.19, "ωB97M-V": 0.28}, "agreement": "The slab's 4 methods with dispersion agree on the sign, and span 0.10 eV, or 33% of r²SCAN+rVV10's value. RPBE, without dispersion, has the opposite sign to r²SCAN+rVV10.", "zero_point_term_to_add_eV": {"r²SCAN+rVV10": -0.05}}], "rate_constants": {"about": "log₁₀ of rates in s⁻¹ over one saddle at one site, by harmonic transition-state theory. Each takes its method's energies, and r²SCAN+rVV10's quantum vibrations of the atoms that the zero-point terms cover, with those under 50 cm⁻¹ raised to that. The spread is that of the methods with dispersion. It isn't the whole error, since tunnelling, other paths, anharmonic motion and the other atoms' entropy are left out. None is given where a barrier is too low for the theory, or from a molecule that the method binds by under 3kT. They haven't been checked against measurements, and aren't rates of growth or etching.", "tables": [{"of": "From the gas over the saddle. It's for a free site and an ideal gas at 1 Torr, and holds while adsorbed molecules mostly desorb again. None is given where they would mostly fill the site. The products lie above this saddle, so the whole step can be far slower.", "rates": [{"celsius": 200, "log10_per_second": {"r²SCAN+rVV10": 3.3, "HSE06-D3(BJ)": 2.1, "rev-vdW-DF2": 2.9, "RPBE": -0.7, "ωB97M-V": 2.9}, "spread_in_decades": 1.2}, {"celsius": 300, "log10_per_second": {"r²SCAN+rVV10": 3.3, "HSE06-D3(BJ)": 2.3, "rev-vdW-DF2": 2.9, "RPBE": 0.0, "ωB97M-V": 3.0}, "spread_in_decades": 1.0}, {"celsius": 400, "log10_per_second": {"r²SCAN+rVV10": 3.3, "HSE06-D3(BJ)": 2.4, "rev-vdW-DF2": 3.0, "RPBE": 0.5, "ωB97M-V": 3.0}, "spread_in_decades": 0.9}]}, {"of": "From the path's start over the saddle. The molecule can desorb instead, so this doesn't rank gases by how readily they react. The products lie above this saddle, so the whole step can be far slower.", "rates": [{"celsius": 100, "log10_per_second": {"r²SCAN+rVV10": 1.2, "HSE06-D3(BJ)": 0.9, "rev-vdW-DF2": 2.3, "RPBE": 3.3, "ωB97M-V": 1.1}, "spread_in_decades": 1.4}, {"celsius": 200, "log10_per_second": {"r²SCAN+rVV10": 3.9, "HSE06-D3(BJ)": 3.6, "rev-vdW-DF2": 4.8, "RPBE": 5.5, "ωB97M-V": 3.8}, "spread_in_decades": 1.2}, {"celsius": 300, "log10_per_second": {"r²SCAN+rVV10": 5.6, "HSE06-D3(BJ)": 5.4, "rev-vdW-DF2": 6.4, "RPBE": 7.0, "ωB97M-V": 5.6}, "spread_in_decades": 1.0}, {"celsius": 400, "log10_per_second": {"r²SCAN+rVV10": 6.9, "HSE06-D3(BJ)": 6.7, "rev-vdW-DF2": 7.5, "RPBE": 8.0, "ωB97M-V": 6.8}, "spread_in_decades": 0.8}]}]}, "states": {"about": "All of these are r²SCAN+rVV10's, unless a key names another method. An atom's number is its place in the cell, and a bonded neighbour is any atom within about 1.3 times the sum of the covalent radii, which at a saddle can be a mere contact. Energies count from the surface before the step, with any arriving gas far away. An imaginary wavenumber is from DFT's curvature along a direction that the optimiser's model gave, so its size is a lower limit. Stiff vibrations are the harmonic ones above 1300 cm⁻¹, of the atoms around the reacting bonds alone. A slab's gap and edges are those of the whole thin slab at its k-points, surface states and underside included, so they aren't the material's own. Where a molecule has no bound empty level, its LUMO is a state of its box. The dipole is the whole cell's, and is positive where its positive end is on top.", "in_order": [{"state": "the surface before the step", "is": "a minimum", "lengths_Å": {"Hf112–Cl114": 2.36}, "stiff_vibrations_per_cm": [3567], "bonded_neighbours_Å": {"Hf112": "O98 1.92, O104 2.35, Cl113 2.33, Cl114 2.36, Cl115 2.38", "Cl114": "Hf112 2.36"}, "bader_charges_e": {"Hf112": 2.54, "Cl114": -0.65}, "gap_eV": {"r²SCAN+rVV10": 5.37, "HSE06-D3(BJ)": 6.35}, "band_edges_from_the_vacuum_eV": {"r²SCAN+rVV10": {"highest_filled": -8.23, "lowest_empty": -2.86}, "HSE06-D3(BJ)": {"highest_filled": -8.85, "lowest_empty": -2.5}}, "dipole_e_Å": -0.46}, {"state": "the arriving gas", "is": "a molecule of H₂O", "lengths_Å": {"O116–H117": 0.96}, "stiff_vibrations_per_cm": [1642, 3811, 3913], "bonded_neighbours_Å": {"O116": "H117 0.96, H118 0.96", "H117": "O116 0.96"}, "bader_charges_e": {"O116": -1.13, "H117": 0.57}, "homo_lumo_gap_eV": {"r²SCAN+rVV10": 7.22, "HSE06-D3(BJ)": 7.97}}, {"state": "the path's start", "is": "a minimum", "energy_eV": -1.04, "lengths_Å": {"H117–Cl114": 3.19, "Hf112–O116": 2.26, "O116–H117": 0.96, "Hf112–Cl114": 2.45}, "stiff_vibrations_per_cm": [1641, 3210, 3605, 3797], "bonded_neighbours_Å": {"Hf112": "O98 1.97, O116 2.26, O104 2.36, Cl113 2.34, Cl115 2.39, Cl114 2.45", "Cl114": "Hf112 2.45", "O116": "H117 0.96, H118 0.99, Hf112 2.26", "H117": "O116 0.96"}, "bader_charges_e": {"Hf112": 2.61, "Cl114": -0.7, "O116": -1.25, "H117": 0.62, "sum over the atoms from the gas": 0.03}, "gap_eV": {"r²SCAN+rVV10": 5.22, "HSE06-D3(BJ)": 6.25}, "dipole_e_Å": -0.59}, {"state": "the saddle", "is": "a saddle", "energy_eV": -0.01, "lengths_Å": {"H117–Cl114": 1.3, "Hf112–O116": 1.94, "O116–H117": 2.08, "Hf112–Cl114": 2.97}, "angles_deg": {"O116–H117–Cl114": 122, "Hf112–Cl114–H117": 73, "H117–O116–Hf112": 91, "Cl114–Hf112–O116": 71}, "imaginary_wavenumber_per_cm": 78, "stiff_vibrations_per_cm": [2769, 3643, 3761], "bonded_neighbours_Å": {"Hf112": "O98 1.94, O116 1.94, O104 2.40, Cl113 2.34, Cl115 2.44, Cl114 2.97", "Cl114": "H117 1.30, Hf112 2.97", "O116": "H118 0.97, Hf112 1.94", "H117": "Cl114 1.30"}, "bader_charges_e": {"Hf112": 2.61, "Cl114": -0.34, "O116": -1.28, "H117": 0.36}, "gap_eV": {"r²SCAN+rVV10": 5.81, "HSE06-D3(BJ)": 6.67}, "dipole_e_Å": -0.44}, {"state": "the path's end", "is": "a minimum", "energy_eV": -0.01, "lengths_Å": {"H117–Cl114": 1.29, "Hf112–O116": 1.92, "O116–H117": 2.59, "Hf112–Cl114": 2.97}, "stiff_vibrations_per_cm": [2911, 3670, 3745], "bonded_neighbours_Å": {"Hf112": "O116 1.92, O98 1.94, O104 2.39, Cl113 2.35, Cl115 2.45, Cl114 2.97", "Cl114": "H117 1.29, Hf112 2.97", "O116": "H118 0.97, Hf112 1.92", "H117": "Cl114 1.29"}, "bader_charges_e": {"Hf112": 2.61, "Cl114": -0.3, "O116": -1.28, "H117": 0.33}, "gap_eV": {"r²SCAN+rVV10": 5.8, "HSE06-D3(BJ)": 6.64}, "dipole_e_Å": -0.31}, {"state": "the surface after the step", "is": "a minimum", "lengths_Å": {"Hf112–O116": 1.91}, "stiff_vibrations_per_cm": [3704, 3777], "bonded_neighbours_Å": {"Hf112": "O116 1.91, O98 1.93, O104 2.43, Cl113 2.34, Cl115 2.41", "O116": "H118 0.97, Hf112 1.91"}, "bader_charges_e": {"Hf112": 2.6, "O116": -1.26}, "gap_eV": {"r²SCAN+rVV10": 5.83, "HSE06-D3(BJ)": 6.7}, "band_edges_from_the_vacuum_eV": {"r²SCAN+rVV10": {"highest_filled": -7.94, "lowest_empty": -2.11}, "HSE06-D3(BJ)": {"highest_filled": -8.6, "lowest_empty": -1.9}}, "dipole_e_Å": -0.57}, {"state": "the leaving gas", "is": "a molecule of HCl", "lengths_Å": {"H117–Cl114": 1.28}, "stiff_vibrations_per_cm": [2970], "bonded_neighbours_Å": {"Cl114": "H117 1.28", "H117": "Cl114 1.28"}, "bader_charges_e": {"Cl114": -0.29, "H117": 0.29}, "homo_lumo_gap_eV": {"r²SCAN+rVV10": 7.77, "HSE06-D3(BJ)": 8.29}}]}, "structures": {"about": "Positions in Å of the reacting groups and the atoms that hold them, with the vacuum along +z. The slab is periodic in its plane, so two bonded atoms may be printed a cell apart. The minima and saddles are r²SCAN+rVV10's.", "the path's start": "O98 1.73 11.23 13.85; O104 4.67 11.60 14.13; Hf112 2.79 11.18 15.50; Cl113 1.15 10.47 17.01; Cl114 4.78 10.63 16.84; Cl115 2.83 13.51 16.04; O116 2.97 8.98 15.00; H117 2.73 8.45 15.76; H118 3.85 8.64 14.68", "the saddle": "O98 1.60 11.25 13.85; O104 4.70 11.56 14.14; Hf112 2.71 11.28 15.44; Cl113 1.04 11.05 17.07; Cl114 4.67 11.18 17.67; Cl115 3.18 13.66 15.75; O116 3.49 9.51 15.50; H117 4.46 9.96 17.29; H118 3.99 8.88 14.97", "the path's end": "O98 1.56 11.26 13.86; O104 4.71 11.54 14.12; Hf112 2.71 11.27 15.42; Cl113 1.12 11.07 17.14; Cl114 4.75 11.29 17.58; Cl115 3.22 13.65 15.71; O116 3.44 9.49 15.43; H117 4.57 10.02 17.70; H118 4.00 8.85 14.98"}, "run_times": ["search for the lowest product with the learned potential PET-MAD and D3(BJ), 2 runs (117 to 118 atoms): 284 to 749 s each on 16 vCPUs (AMD EPYC, Intel Xeon).", "first guesses at the step's saddles with the learned potential PET-MAD and D3(BJ), 2 runs (117 to 118 atoms): 249 to 359 s each on 16 vCPUs (AMD EPYC).", "relaxations with a learned potential, and not DFT, 3 runs (115 to 118 atoms): 35 to 51 s each on one shared H100.", "checks of the proposed structures with the learned potential PET-MAD and D3(BJ), 3 runs (117 to 118 atoms): 30 to 224 s each on 8 vCPUs (Intel Xeon).", "r²SCAN+rVV10 relaxation in our DFT code, with the learned potential PET-MAD choosing the steps, 16 runs (112 to 118 atoms): 25 to 126 s each on 16 vCPUs (AMD EPYC, Intel Xeon).", "r²SCAN+rVV10 single point in our DFT code, with a search for lower electronic states, 19 runs (112 to 118 atoms): 40 to 117 s each on 16 vCPUs (AMD EPYC, Intel Xeon).", "r²SCAN+rVV10 relaxation of a molecule in our DFT code, with the learned potential PET-MAD choosing the steps, 3 runs (2 to 5 atoms): 12 to 19 s each on 8 vCPUs (AMD EPYC).", "r²SCAN+rVV10 single point of a molecule in our DFT code, with a search for lower electronic states, 3 runs (2 to 5 atoms): 15 to 31 s each on 8 vCPUs (AMD EPYC).", "search for the step's paths with the learned potential PET-MAD and D3(BJ) (118 atoms): 6,512 s on 16 vCPUs (AMD EPYC).", "searches for saddles and their ends with a learned potential, and not DFT, 3 runs (118 atoms): 42 to 421 s each on one shared H100.", "turning groups about their bonds, with no energies: 1 s on 4 vCPUs (AMD EPYC).", "r²SCAN+rVV10 search for saddles and their ends in our DFT code, with the learned potential PET-MAD choosing the steps (118 atoms): 952 s on 16 vCPUs (AMD EPYC).", "rev-vdW-DF2 single point in our DFT code, with a search for lower electronic states, 2 runs (115 to 116 atoms): 46 to 82 s each on 16 vCPUs (AMD EPYC, Intel Xeon).", "RPBE single point in our DFT code, with a search for lower electronic states, 2 runs (115 to 116 atoms): 37 to 41 s each on 16 vCPUs (AMD EPYC, Intel Xeon).", "HSE06-D3(BJ) single point in our DFT code, with a search for lower electronic states, 2 runs (115 to 116 atoms): 17 s each on one H200.", "ωB97M-V single point in our DFT code, with a search for lower electronic states, 2 runs (115 to 116 atoms): 31 to 38 s each on one H200.", "rev-vdW-DF2 single point of a molecule in our DFT code, with a search for lower electronic states, 2 runs (2 to 3 atoms): 11 to 14 s each on 8 vCPUs (AMD EPYC).", "RPBE single point of a molecule in our DFT code, with a search for lower electronic states, 2 runs (2 to 3 atoms): 6 to 8 s each on 8 vCPUs (AMD EPYC).", "HSE06-D3(BJ) single point of a molecule in our DFT code, with a search for lower electronic states, 2 runs (2 to 3 atoms): 12 s each on 8 vCPUs (AMD EPYC).", "ωB97M-V single point of a molecule in our DFT code, with a search for lower electronic states, 2 runs (2 to 3 atoms): 34 to 38 s each on 8 vCPUs (AMD EPYC).", "rev-vdW-DF2 single points on 4 structures in our DFT code, with a search for lower electronic states (118 atoms): 330 s on 16 vCPUs (Intel Xeon).", "RPBE single points on 4 structures in our DFT code, with a search for lower electronic states (118 atoms): 167 s on 16 vCPUs (AMD EPYC).", "HSE06-D3(BJ) single points on 4 structures in our DFT code, with a search for lower electronic states (118 atoms): 51 s on one H200.", "ωB97M-V single points on 4 structures in our DFT code, with a search for lower electronic states (118 atoms): 174 s on one H200.", "r²SCAN+rVV10 force constants by finite differences in our DFT code, 5 runs (115 to 118 atoms): 521 to 765 s each on 16 vCPUs (AMD EPYC, Intel Xeon).", "r²SCAN+rVV10 force constants by finite differences in our DFT code, 2 runs (2 to 3 atoms): 28 to 35 s each on 8 vCPUs (AMD EPYC)."]}